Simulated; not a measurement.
{"formula": "CsKNpO4", "space_group": "I4mm", "property": "band gap", "method": {"name": "HSE06, without phonons or spin–orbit coupling", "program": "dft", "known_error": "We have no test on such magnets, and in our tests on four magnetic dioxides of actinides HSE06 missed the measured gap by 0.3 eV on average."}, "notes": ["Whether the gap is direct is judged in the zone of the magnetic cell, which is twice as large as the crystal's primitive cell and folds its bands.", "Spin–orbit coupling, which is left out, splits a partly filled f shell, and may change this gap markedly.", "The remaining notes are on the crystal's structure and ground state.", "A partly filled 5f shell has several states in r²SCAN, and a calculation can end in one that is up to 0.1 eV per atom above the lowest, with another gap and another ranking of the magnetic orders.", "The ground state's moments on neptunium are the spins alone, without the orbital moments that spin–orbit coupling brings. The real moments on neptunium, and their order, may be quite different, or they may vanish.", "r²SCAN puts the filled 5f levels of neptunium too high and the empty ones too low, so the real gap may be much wider than r²SCAN's, as it was by 1.5 to 2 eV in our tests of three dioxides.", "r²SCAN can choose the wrong magnetic order, or give one to a crystal that really has none."], "structure": {"cell": {"a": 4.34, "c": 14.511}, "sites": [["Cs", "2a", 0, 0, 0], ["K", "2a", 0, 0, 0.2939], ["Np", "2a", 0, 0, 0.6626], ["O", "2a", 0, 0, 0.5318], ["O", "2a", 0, 0, 0.7936], ["O", "4b", 0, 0.5, 0.1645]], "relaxed_in": "r²SCAN", "starting_structure": "a calculated one from the Alexandria database"}, "values": {"band_gap_eV": 3.45, "gap_type": "direct", "least_direct_gap_eV": 3.45, "band_gap_with_spin_orbit_eV": null}, "ground_state": {"method": "r²SCAN", "program": "dft", "energy_above_hull_meV_per_atom": 15, "band_gap_eV": 1.66, "band_gap_with_spin_orbit_eV": 1.13, "magnetic_order": "antiferromagnetic"}, "notes_on_the_results": {"notes": ["HSE06 with spin–orbit coupling isn't set up here for magnets. The change that the coupling makes in r²SCAN would leave a gap of 2.92 eV, but what it does to this partly filled shell there needn't hold in HSE06."]}, "run_times": {"this_property": ["HSE06 single point with band energies, 2 runs (14 atoms, 36 k-points, bands at 3 k-points, spin-polarised): 1.8 to 2.3 min each on 16 vCPUs (AMD EPYC).", "PBEsol+U single point, 2 runs (14 atoms, 15 k-points, spin-polarised): 7 to 9 s each on 4 vCPUs (AMD EPYC).", "PBEsol+U search for the lowest filling of the orbitals (14 atoms, 15 k-points, spin-polarised, light settings): 8 s on 4 vCPUs (AMD EPYC).", "Together these used 67 vCPU-minutes."]}}